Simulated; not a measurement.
{"formula": "Rb2NaCmF6", "space_group": "I4/m", "property": "electric field gradients and quadrupole couplings", "method": {"name": "r²SCAN", "program": "dft", "known_error": "In our tests on 74 crystals, none a known magnet or with a U, 83 quadrupole couplings lay typically 10% from the measured ones, but small ones can be far off, and in four salts with nearly degenerate d orbitals Fe's Mössbauer splittings were mostly 1.6 to 3 times too large."}, "notes": ["The gradients are for atoms at rest. Vzz is the tensor's principal value of largest size. A coupling is the size of eQVzz/h, for the isotope's tabulated quadrupole moment Q (Stone, IAEA, INDC(NDS)-0833, 2021). A site's number counts its element's sites in the structure's order.", "Spin–orbit coupling is left out, which can move the gradients at and beside Cm. In our tests it moved some heavy elements' by next to nothing, and Bi's in Bi₂Se₃ by over half.", "The gradients are those of the magnetic state, whose order, uneven filling of the orbitals or slight distortion can give a site a gradient or an asymmetry that the structure's symmetry forbids. Where it makes a site's atoms differ, the largest is given. An NQR line leaves out the hyperfine field of that order, which would split it.", "The remaining notes are on the crystal's structure and ground state.", "Nearly all the compounds of Cm from which the hull is built are copies of like elements' compounds, so a missing competing phase is likelier than usual.", "The gap of a halide in r²SCAN is typically 25 to 35% too narrow, by our tests.", "With spin–orbit coupling a gap in r²SCAN is usually too narrow, so it needn't be nearer the real one than the gap without.", "r²SCAN can choose the wrong magnetic order, or give one to a crystal that really has none."], "caution": "The crystal's structure or ground state is in some doubt; see the notes after the results.", "values": {"sites": {"Rb": {"Vzz_1e21_V_per_m2": -3.32, "asymmetry": 0.0, "isotope": "87Rb", "quadrupole_coupling_size_MHz": 10.7, "highest_NQR_line_MHz": 5.37}, "Na": {"Vzz_1e21_V_per_m2": 0.111, "asymmetry": 0.0, "Vzz_axis": "along c (towards a neighbouring F)", "isotope": "23Na", "quadrupole_coupling_size_MHz": 0.28, "highest_NQR_line_MHz": 0.14}, "Cm": {"Vzz_1e21_V_per_m2": null}, "F1": {"Vzz_1e21_V_per_m2": 0.58, "asymmetry": 0.0}, "F2": {"Vzz_1e21_V_per_m2": 0.86, "asymmetry": 0.5}}}, "structure": {"cell": {"a": 6.299, "c": 9.123}, "sites": [["Rb", "4d", 0, 0.5, 0.25], ["Na", "2a", 0, 0, 0], ["Cm", "2b", 0, 0, 0.5], ["F", "4e", 0, 0, 0.2514], ["F", "8h", 0.2002, 0.3015, 0]], "relaxed_in": "r²SCAN", "starting_structure": "a guess, made by putting other elements into another crystal's structure, with its cell estimated from like compounds, by learned potentials and a fit to DFT's volumes"}, "ground_state": {"method": "r²SCAN", "program": "dft", "energy_above_hull_meV_per_atom": 40, "magnetic_order": "ferromagnetic", "kind_of_order_is_decided_in_this_method": false}, "notes_on_the_results": {"notes": ["In 10²¹ V/m², Vzz comes out as +1.99 (asymmetry 0.00) at Cm. That isn't given as a value, since the f shell may be partly filled, and this calculation can't be relied on for which of its orbitals are filled.", "The remaining notes are on the crystal's structure and ground state.", "The magnetic order is undecided, since the lowest states are too close to rank with confidence."]}, "run_times": {"this_property": ["r²SCAN single point with electric field gradients (10 atoms, 200 k-points, spin-polarised): 54 s on 4 vCPUs (Intel Xeon)."]}}